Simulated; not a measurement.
{"formula": "Ti5Cu2Ga5", "space_group": "C2/m", "property": "plasma frequency and Fermi velocity", "method": {"name": "r²SCAN", "program": "The DFT code and BoltzTraP2 26.3.1", "known_error": "In our tests on 28 metals, its plasma frequencies missed the measured ones by 13% in the median and were mostly too high, most of all in the magnets Fe and FeSn, at 1.7 and 2.6 times the measured."}, "notes": ["BoltzTraP2 interpolated the bands from 2434 irreducible k-points. The sums over the Fermi surface are at 300 K, without spin–orbit coupling. The plasma frequency is Drude's, unscreened. All electrons are taken to have one mean free path λ, which isn't calculated. Correlations that make electrons heavier are left out.", "These are the figures of the magnetic order that is given, and can change much with that order.", "The remaining notes are on the crystal's structure and ground state.", "r²SCAN can give a metal moments that are too large, or that the real one lacks, and can choose the wrong order."], "values": {"plasma_frequency_eV": 1.77, "rms_fermi_velocity_1e5_m_per_s": 1.86, "resistivity_times_mean_free_path_1e-16_ohm_m2": 31.7, "lowest_plasma_frequency_eV": 1.4, "highest_plasma_frequency_eV": 2.28, "resistivity_times_mean_free_path_along_best_axis_1e-16_ohm_m2": 20.4, "resistivity_times_mean_free_path_along_worst_axis_1e-16_ohm_m2": 47.8}, "structure": {"cell": {"a": 13.406, "b": 4.099, "c": 8.371, "beta": 127.55}, "sites": [["Ti", "2a", 0, 0, 0], ["Ti", "4i", 0.0978, 0, 0.7831], ["Ti", "4i", 0.1726, 0, 0.5185], ["Cu", "4i", 0.3483, 0, 0.9488], ["Ga", "2d", 0, 0.5, 0.5], ["Ga", "4i", 0.2589, 0, 0.2086], ["Ga", "4i", 0.4356, 0, 0.7403]], "relaxed_in": "r²SCAN", "starting_structure": "a calculated one from the Alexandria database"}, "ground_state": {"method": "r²SCAN", "program": "dft", "energy_above_hull_meV_per_atom": 46, "magnetic_order": "antiferromagnetic"}, "notes_on_the_results": {"notes": ["The plasma frequency is 2.28 eV at 7° from c, 1.50 at 7° from the normal to the bc plane and 1.40 along b, with a root mean square of 1.77. On their own k-mesh, these sums have 0.53 states per eV and atom at the Fermi level.", "The resistivity times λ is 20.4 × 10⁻¹⁶ Ω m² at 8° from c, 40.9 at 8° from the normal to the bc plane and 47.8 along b, with a harmonic mean of 31.7."]}, "run_times": {"this_property": ["r²SCAN single point with band energies, 14 runs (24 atoms, 288 k-points, spin-polarised): from 2.4 min (bands at 320 k-points) to 7.8 min (bands at 405 k-points) on 16 vCPUs, summing to 65 min.", "BoltzTraP2, band interpolation and Boltzmann transport, 4 runs (24 atoms): from 5 s (18 bands, 106 irreducible k-points) to 37 s (20 bands, 2,434 irreducible k-points) on 4 vCPUs (AMD EPYC), summing to 55 s.", "Together these used 17 vCPU-hours."]}}